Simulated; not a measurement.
{"formula": "Ni(OH)2", "space_group": "P-3m1", "property": "electric field gradients and quadrupole couplings", "method": {"name": "r²SCAN+U+rVV10 (U = 2.4 eV on Ni)", "program": "our DFT code", "known_error": "In our tests on 74 crystals, none a known magnet or with a U, 83 quadrupole couplings lay typically 10% from the measured ones, but small ones can be far off, and in four salts with nearly degenerate d orbitals Fe's Mössbauer splittings were mostly 1.6 to 3 times too large."}, "notes": ["The gradients are for atoms at rest. Vzz is the tensor's principal value of largest size. A coupling is the size of eQVzz/h, for the isotope's tabulated quadrupole moment Q (Stone, IAEA, INDC(NDS)-0833, 2021).", "The gradient at Ni is less sure than the known error says. In our repeats of gradients over 0.3 × 10²¹ V/m² that passed our other checks, our DFT code's and VASP's sizes differed by over a quarter at 17 of 48 sites of Ni and 12 of 44 of Ir, against 4% of all others.", "The gradients are those of the magnetic state, whose order, uneven filling of the orbitals or slight distortion can give a site a gradient or an asymmetry that the structure's symmetry forbids. Where it makes a site's atoms differ, the largest is given. An NQR line leaves out the hyperfine field of that order, which would split it.", "Our tests had no ²H. Where water or a CH₃, NH₃ or NH₄ group turns, a measured coupling is an average, and can be far smaller.", "The remaining notes are on the crystal's structure and ground state.", "In our tests on oxides of divalent Mn or Ni, the gap in r²SCAN with a U was mostly too narrow, by up to 1.8 eV.", "r²SCAN+U+rVV10 can choose the wrong magnetic order, or give one to a crystal that really has none."], "values": {"sites": {"Ni": {"Vzz_1e21_V_per_m2": 0.67, "asymmetry": 0.0, "isotope": "61Ni", "quadrupole_coupling_size_MHz": 2.61, "highest_NQR_line_MHz": 1.3}, "O": {"Vzz_1e21_V_per_m2": 11.5, "asymmetry": 0.0, "Vzz_axis": "along c (towards a neighbouring H)", "isotope": "17O", "quadrupole_coupling_size_MHz": 7.12, "highest_NQR_line_MHz": 2.14}, "H": {"Vzz_1e21_V_per_m2": 4.26, "asymmetry": 0.0, "isotope": "2H", "quadrupole_coupling_size_MHz": 0.294, "highest_NQR_line_MHz": 0.221}}}, "structure": {"cell": {"a": 3.124, "c": 4.474}, "sites": [["Ni", "1a", 0, 0, 0], ["O", "2d", "1/3", "2/3", 0.2267], ["H", "2d", "1/3", "2/3", 0.4421]], "relaxed_in": "r²SCAN+U+rVV10 (U = 2.4 eV on Ni)", "starting_structure": "a calculated one from the Materials Project"}, "ground_state": {"method": "r²SCAN+U+rVV10", "program": "our DFT code", "energy_above_hull_meV_per_atom": 0, "magnetic_order": "antiferromagnetic"}, "notes_on_the_results": {"notes": ["By Löwdin's projections, O's p orbital along the axis of Vzz holds 1.52 electrons, and the two across it 1.84 each on average. These counts move charge from anions to cations, so they compare only between sites with like neighbours, and to about 0.03 electron. In our tests such counts followed large changes of a gradient, but not always those of about 10%."]}, "run_times": {"this_property": ["Our DFT code, r²SCAN+U+rVV10 single point with electric field gradients (10 atoms, 576 k-points, spin-polarised): 19 s on 4 vCPUs (AMD EPYC).", "Our DFT code, r²SCAN+U+rVV10 single point (10 atoms, 576 k-points, spin-polarised): 20 s on 4 vCPUs (AMD EPYC).", "Together these used 2.6 vCPU-minutes."]}}